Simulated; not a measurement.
{"material": "amorphous Ti₀.₈Zr₀.₂O₁.₂₂N₀.₅₂ on 4H-SiC", "family": "amorphous insulators on GaN and silicon carbide", "design": {"channel": "4H-SiC", "host": "Ti", "guest": "Zr", "share": 0.2, "nitrogen": 0.3}, "what": "one periodic stack of amorphous Ti₀.₈Zr₀.₂O₁.₂₂N₀.₅₂ and 4H-SiC(0001), with two interfaces", "formula": "Ti29Zr7C120H24N22O51Si120", "method": "Quenched from the melt with the learned potential PET-MAD, and partly relaxed in r²SCAN with the channel's inner planes held. The barriers use this stack's line-up, HSE06 edges for the channel, and dielectric-dependent PBE0 edges for the vibrating glass. The channel is two mirrored halves, whose backs are capped with hydrogen and face each other across a gap.", "check_against_measurements": {"summary": "Barriers for holes were compared with 18 photoemission values from three groups, mostly of simple oxides on GaN. A change of insulator within one group's values was 0.63 eV off, against 1.03 eV for predicting no change, but among the metal oxides alone it was hardly better than predicting no change. Barriers for electrons failed the same check (1.6 eV off, no better than no change), and oxynitrides, the interface's own dipole and the other properties are unchecked.", "properties": {"barrier for holes": {"bar": "missed, with an error in a change of 0.63 eV, where 0.5 was allowed and predicting no change gives 1.03", "least_change_taken_as_resolved": "0.65 eV"}}, "failed": {"barrier for electrons": "an error in a change of 1.63 eV, against a bar of 0.50 and 1.60 for predicting no change"}}, "known_limit": "Against 12 measured cases on GaN and SiC, ten of this method's conduction edges were within about 0.8 eV, as often high as low. MgO's was about 3 eV too low, and that of an oxide of Al and Ti 1.5 eV too high. So a change in the barrier for electrons between insulators was no better than predicting none.", "caveats": ["By our own rule, a cell is partly crystallised if its cations' strongest Bragg peak is over half a perfect crystal's. Glassy ones have 0.15 to 0.4 of it, and some lie between.", "The hybrid's gaps of these glasses can miss those of real films by about 2 eV either way. Silica's is 9.9 eV against a measured 8.9 (Afanas'ev and Stesmans, 2000), and MgO's barriers on GaN are 2.3 eV for holes and 0.1 for electrons, against a measured 1.2 and 2.8 (Supardan and colleagues, 2019)."], "quench_ps": 13.8, "partly_crystallised": false, "strongest_bragg_peak_of_the_cations": 0.334, "barriers_ev": {"electrons": -0.841, "holes": 0.96}, "r2scan_gap_at_one_k_point_ev": 1.58, "largest_force_left_ev_angstrom": 0.177, "structure_from_learned_potential": {"lattice_angstrom": [[9.228, 5.328, 0.0], [-9.228, 5.328, 0.0], [0.0, 0.0, 43.003]], "sites_fractional": [["Si", 0.9991, 0.5037, 0.6376], ["Si", 0.1694, 0.8377, 0.6377], ["Si", 0.9966, 0.0055, 0.6386], ["Si", 0.1642, 0.3343, 0.6372], ["Si", 0.3333, 0.6695, 0.637], ["Si", 0.3278, 0.168, 0.6371], ["Si", 0.5005, 0.5025, 0.6379], ["Si", 0.6686, 0.8319, 0.6358], ["Si", 0.4995, 0.0068, 0.638], ["Si", 0.6677, 0.3367, 0.6366], ["Si", 0.8336, 0.6659, 0.6389], ["Si", 0.8271, 0.166, 0.6369], ["C", 0.1668, 0.6696, 0.6229], ["C", 0.3332, 0.0034, 0.6224], ["C", 0.1631, 0.168, 0.6221], ["C", 0.3327, 0.5018, 0.6233], ["C", 0.5013, 0.8376, 0.6237], ["C", 0.498, 0.3343, 0.6236], ["C", 0.668, 0.6657, 0.6223], ["C", 0.8318, 0.0014, 0.6221], ["C", 0.6641, 0.1691, 0.6217], ["C", 0.8335, 0.5028, 0.6223], ["C", 0.9994, 0.8363, 0.6249], ["C", 0.9974, 0.3348, 0.6236], ["Si", 0.1666, 0.6672, 0.5789], ["Si", 0.3335, 0.0007, 0.5788], ["Si", 0.1657, 0.1665, 0.5787], ["Si", 0.3332, 0.5001, 0.579], ["Si", 0.5003, 0.8345, 0.5791], ["Si", 0.4995, 0.3334, 0.5791], ["Si", 0.6672, 0.6661, 0.5787], ["Si", 0.8334, 0.0003, 0.5786], ["Si", 0.6659, 0.1668, 0.5785], ["Si", 0.8334, 0.5007, 0.5787], ["Si", 0.9997, 0.8339, 0.5797], ["Si", 0.9994, 0.3335, 0.5792], ["C", 0.1667, 0.5, 0.5642], ["C", 0.3333, 0.8333, 0.5642], ["C", 0.1667, 1.0, 0.5642], ["C", 0.3333, 0.3333, 0.5642], ["C", 0.5, 0.6667, 0.5642], ["C", 0.5, 0.1667, 0.5642], ["C", 0.6667, 0.5, 0.5642], ["C", 0.8333, 0.8333, 0.5642], ["C", 0.6667, 1.0, 0.5642], ["C", 0.8333, 0.3333, 0.5642], ["C", 0.0, 0.6667, 0.5642], ["C", 0.0, 0.1667, 0.5642], ["Si", 0.1667, 0.5, 0.5202], ["Si", 0.3333, 0.8333, 0.5202], ["Si", 0.1667, 1.0, 0.5202], ["Si", 0.3333, 0.3333, 0.5202], ["Si", 0.5, 0.6667, 0.5202], ["Si", 0.5, 0.1667, 0.5202], ["Si", 0.6667, 0.5, 0.5202], ["Si", 0.8333, 0.8333, 0.5202], ["Si", 0.6667, 1.0, 0.5202], ["Si", 0.8333, 0.3333, 0.5202], ["Si", 0.0, 0.6667, 0.5202], ["Si", 0.0, 0.1667, 0.5202], ["C", 0.1667, 0.6667, 0.5055], ["C", 0.3333, 0.0, 0.5055], ["C", 0.1667, 0.1667, 0.5055], ["C", 0.3333, 0.5, 0.5055], ["C", 0.5, 0.8333, 0.5055], ["C", 0.5, 0.3333, 0.5055], ["C", 0.6667, 0.6667, 0.5055], ["C", 0.8333, 0.0, 0.5055], ["C", 0.6667, 0.1667, 0.5055], ["C", 0.8333, 0.5, 0.5055], ["C", 0.0, 0.8333, 0.5055], ["C", 0.0, 0.3333, 0.5055], ["Si", 0.1667, 0.6667, 0.4616], ["Si", 0.3333, 0.0, 0.4616], ["Si", 0.1667, 0.1667, 0.4616], ["Si", 0.3333, 0.5, 0.4616], ["Si", 0.5, 0.8333, 0.4616], ["Si", 0.5, 0.3333, 0.4616], ["Si", 0.6667, 0.6667, 0.4616], ["Si", 0.8333, 0.0, 0.4616], ["Si", 0.6667, 0.1667, 0.4616], ["Si", 0.8333, 0.5, 0.4616], ["Si", 0.0, 0.8333, 0.4616], ["Si", 0.0, 0.3333, 0.4616], ["C", 1.0, 0.5, 0.4471], ["C", 0.1667, 0.8333, 0.4471], ["C", 0.0, 0.0, 0.4471], ["C", 0.1667, 0.3333, 0.4471], ["C", 0.3333, 0.6667, 0.4471], ["C", 0.3333, 0.1667, 0.4471], ["C", 0.5, 0.5, 0.4471], ["C", 0.6667, 0.8333, 0.4471], ["C", 0.5, 1.0, 0.4471], ["C", 0.6667, 0.3333, 0.4471], ["C", 0.8333, 0.6667, 0.4471], ["C", 0.8333, 0.1667, 0.4471], ["Si", 1.0, 0.5, 0.4031], ["Si", 0.1667, 0.8333, 0.4031], ["Si", 0.0, 0.0, 0.4031], ["Si", 0.1667, 0.3333, 0.4031], ["Si", 0.3333, 0.6667, 0.4031], ["Si", 0.3333, 0.1667, 0.4031], ["Si", 0.5, 0.5, 0.4031], ["Si", 0.6667, 0.8333, 0.4031], ["Si", 0.5, 1.0, 0.4031], ["Si", 0.6667, 0.3333, 0.4031], ["Si", 0.8333, 0.6667, 0.4031], ["Si", 0.8333, 0.1667, 0.4031], ["C", 0.1667, 0.6667, 0.3884], ["C", 0.3333, 0.0, 0.3884], ["C", 0.1667, 0.1667, 0.3884], ["C", 0.3333, 0.5, 0.3884], ["C", 0.5, 0.8333, 0.3884], ["C", 0.5, 0.3333, 0.3884], ["C", 0.6667, 0.6667, 0.3884], ["C", 0.8333, 0.0, 0.3884], ["C", 0.6667, 0.1667, 0.3884], ["C", 0.8333, 0.5, 0.3884], ["C", 0.0, 0.8333, 0.3884], ["C", 0.0, 0.3333, 0.3884], ["H", 0.1667, 0.6667, 0.3635], ["H", 0.3333, 0.0, 0.3635], ["H", 0.1667, 0.1667, 0.3635], ["H", 0.3333, 0.5, 0.3635], ["H", 0.5, 0.8333, 0.3635], ["H", 0.5, 0.3333, 0.3635], ["H", 0.6667, 0.6667, 0.3635], ["H", 0.8333, 0.0, 0.3635], ["H", 0.6667, 0.1667, 0.3635], ["H", 0.8333, 0.5, 0.3635], ["H", 0.0, 0.8333, 0.3635], ["H", 0.0, 0.3333, 0.3635], ["Si", 0.001, 0.4996, 0.0011], ["Si", 0.1639, 0.832, 0.9982], ["Si", 0.9996, 0.9979, 0.9996], ["Si", 0.1687, 0.3351, 0.0014], ["Si", 0.3366, 0.6677, 0.0003], ["Si", 0.3291, 0.1695, 0.998], ["Si", 0.4998, 0.4989, 0.0005], ["Si", 0.6664, 0.8318, 0.9992], ["Si", 0.5018, 0.0, 0.9996], ["Si", 0.6659, 0.3296, 0.0007], ["Si", 0.8351, 0.663, 0.9991], ["Si", 0.8361, 0.1671, 1.0], ["C", 0.1682, 0.6684, 0.0138], ["C", 0.3318, 0.0008, 0.012], ["C", 0.1646, 0.166, 0.0148], ["C", 0.3347, 0.5006, 0.0155], ["C", 0.5008, 0.8337, 0.0151], ["C", 0.4981, 0.331, 0.0143], ["C", 0.6691, 0.6657, 0.0139], ["C", 0.8337, 0.9985, 0.0143], ["C", 0.6677, 0.1654, 0.0151], ["C", 0.8335, 0.4979, 0.015], ["C", 0.9992, 0.8308, 0.0142], ["C", 0.0015, 0.3341, 0.0151], ["Si", 0.1672, 0.6676, 0.0582], ["Si", 0.3328, 0.0002, 0.0574], ["Si", 0.1664, 0.1665, 0.0585], ["Si", 0.3338, 0.5003, 0.0589], ["Si", 0.5004, 0.8336, 0.0585], ["Si", 0.4991, 0.3325, 0.0583], ["Si", 0.6675, 0.6668, 0.0581], ["Si", 0.8332, 0.9995, 0.0582], ["Si", 0.6668, 0.1662, 0.0586], ["Si", 0.8332, 0.4998, 0.0586], ["Si", 0.9997, 0.8327, 0.0582], ["Si", 1.0, 0.3332, 0.0588], ["C", 0.1667, 0.5, 0.0731], ["C", 0.3333, 0.8333, 0.0731], ["C", 0.1667, 1.0, 0.0731], ["C", 0.3333, 0.3333, 0.0731], ["C", 0.5, 0.6667, 0.0731], ["C", 0.5, 0.1667, 0.0731], ["C", 0.6667, 0.5, 0.0731], ["C", 0.8333, 0.8333, 0.0731], ["C", 0.6667, 1.0, 0.0731], ["C", 0.8333, 0.3333, 0.0731], ["C", 0.0, 0.6667, 0.0731], ["C", 0.0, 0.1667, 0.0731], ["Si", 0.1667, 0.5, 0.1171], ["Si", 0.3333, 0.8333, 0.1171], ["Si", 0.1667, 1.0, 0.1171], ["Si", 0.3333, 0.3333, 0.1171], ["Si", 0.5, 0.6667, 0.1171], ["Si", 0.5, 0.1667, 0.1171], ["Si", 0.6667, 0.5, 0.1171], ["Si", 0.8333, 0.8333, 0.1171], ["Si", 0.6667, 1.0, 0.1171], ["Si", 0.8333, 0.3333, 0.1171], ["Si", 0.0, 0.6667, 0.1171], ["Si", 0.0, 0.1667, 0.1171], ["C", 0.1667, 0.6667, 0.1318], ["C", 0.3333, 0.0, 0.1318], ["C", 0.1667, 0.1667, 0.1318], ["C", 0.3333, 0.5, 0.1318], ["C", 0.5, 0.8333, 0.1318], ["C", 0.5, 0.3333, 0.1318], ["C", 0.6667, 0.6667, 0.1318], ["C", 0.8333, 0.0, 0.1318], ["C", 0.6667, 0.1667, 0.1318], ["C", 0.8333, 0.5, 0.1318], ["C", 0.0, 0.8333, 0.1318], ["C", 0.0, 0.3333, 0.1318], ["Si", 0.1667, 0.6667, 0.1757], ["Si", 0.3333, 0.0, 0.1757], ["Si", 0.1667, 0.1667, 0.1757], ["Si", 0.3333, 0.5, 0.1757], ["Si", 0.5, 0.8333, 0.1757], ["Si", 0.5, 0.3333, 0.1757], ["Si", 0.6667, 0.6667, 0.1757], ["Si", 0.8333, 0.0, 0.1757], ["Si", 0.6667, 0.1667, 0.1757], ["Si", 0.8333, 0.5, 0.1757], ["Si", 0.0, 0.8333, 0.1757], ["Si", 0.0, 0.3333, 0.1757], ["C", 1.0, 0.5, 0.1902], ["C", 0.1667, 0.8333, 0.1902], ["C", 0.0, 0.0, 0.1902], ["C", 0.1667, 0.3333, 0.1902], ["C", 0.3333, 0.6667, 0.1902], ["C", 0.3333, 0.1667, 0.1902], ["C", 0.5, 0.5, 0.1902], ["C", 0.6667, 0.8333, 0.1902], ["C", 0.5, 1.0, 0.1902], ["C", 0.6667, 0.3333, 0.1902], ["C", 0.8333, 0.6667, 0.1902], ["C", 0.8333, 0.1667, 0.1902], ["Si", 1.0, 0.5, 0.2342], ["Si", 0.1667, 0.8333, 0.2342], ["Si", 0.0, 0.0, 0.2342], ["Si", 0.1667, 0.3333, 0.2342], ["Si", 0.3333, 0.6667, 0.2342], ["Si", 0.3333, 0.1667, 0.2342], ["Si", 0.5, 0.5, 0.2342], ["Si", 0.6667, 0.8333, 0.2342], ["Si", 0.5, 1.0, 0.2342], ["Si", 0.6667, 0.3333, 0.2342], ["Si", 0.8333, 0.6667, 0.2342], ["Si", 0.8333, 0.1667, 0.2342], ["C", 0.1667, 0.6667, 0.2489], ["C", 0.3333, 0.0, 0.2489], ["C", 0.1667, 0.1667, 0.2489], ["C", 0.3333, 0.5, 0.2489], ["C", 0.5, 0.8333, 0.2489], ["C", 0.5, 0.3333, 0.2489], ["C", 0.6667, 0.6667, 0.2489], ["C", 0.8333, 0.0, 0.2489], ["C", 0.6667, 0.1667, 0.2489], ["C", 0.8333, 0.5, 0.2489], ["C", 0.0, 0.8333, 0.2489], ["C", 0.0, 0.3333, 0.2489], ["H", 0.1667, 0.6667, 0.2737], ["H", 0.3333, 0.0, 0.2737], ["H", 0.1667, 0.1667, 0.2737], ["H", 0.3333, 0.5, 0.2737], ["H", 0.5, 0.8333, 0.2737], ["H", 0.5, 0.3333, 0.2737], ["H", 0.6667, 0.6667, 0.2737], ["H", 0.8333, 0.0, 0.2737], ["H", 0.6667, 0.1667, 0.2737], ["H", 0.8333, 0.5, 0.2737], ["H", 0.0, 0.8333, 0.2737], ["H", 0.0, 0.3333, 0.2737], ["O", 0.6772, 0.998, 0.9016], ["Zr", 0.6586, 0.645, 0.7073], ["O", 0.8397, 0.6438, 0.9605], ["N", 0.1951, 0.7259, 0.7919], ["O", 0.4871, 0.172, 0.7257], ["O", 0.4158, 0.6002, 0.7899], ["O", 0.3492, 0.6649, 0.9625], ["Ti", 0.7511, 0.9814, 0.8226], ["Ti", 0.5555, 0.7648, 0.7712], ["O", 0.6803, 0.3391, 0.6746], ["Ti", 0.8577, 0.7342, 0.883], ["Zr", 0.3626, 0.8846, 0.8213], ["Ti", 0.4109, 0.1895, 0.8736], ["O", 0.0099, 0.9903, 0.9619], ["O", 0.2282, 0.1102, 0.9019], ["N", 0.6626, 0.6443, 0.9014], ["O", 0.8241, 0.8393, 0.7314], ["O", 0.6831, 0.8203, 0.6737], ["O", 0.2683, 0.5911, 0.7393], ["O", 0.9997, 0.52, 0.6752], ["O", 0.293, 0.3098, 0.7308], ["Ti", 0.2686, 0.1424, 0.8083], ["O", 0.677, 0.5468, 0.8], ["Ti", 0.8796, 0.2295, 0.7532], ["N", 0.0509, 0.7943, 0.9032], ["O", 0.4661, 0.3439, 0.9085], ["N", 0.0458, 0.6582, 0.737], ["Zr", 0.9965, 0.3356, 0.9327], ["Ti", 0.5156, 0.0668, 0.7628], ["O", 0.8456, 0.1398, 0.794], ["Ti", 0.9044, 0.5432, 0.7087], ["N", 0.8904, 0.1134, 0.8519], ["O", 0.97, 0.1303, 0.7333], ["N", 0.8419, 0.1687, 0.9601], ["N", 0.4009, 0.5493, 0.8476], ["O", 0.5557, 0.7943, 0.7249], ["N", 0.4985, 0.5015, 0.9602], ["Ti", 0.4921, 0.6533, 0.9396], ["Zr", 0.5241, 0.3558, 0.7498], ["Ti", 0.479, 0.4776, 0.8168], ["Ti", 0.9954, 0.9715, 0.7546], ["N", 0.298, 0.1557, 0.677], ["N", 0.3545, 0.5255, 0.9073], ["O", 0.5187, 0.5499, 0.7435], ["N", 0.6102, 0.257, 0.7816], ["N", 0.4939, 0.3542, 0.8469], ["O", 0.0859, 0.5488, 0.9034], ["O", 0.7255, 0.8278, 0.7936], ["Zr", 0.7837, 0.9852, 0.706], ["O", 0.8293, 0.8284, 0.8455], ["O", 0.5496, 0.1541, 0.8846], ["Ti", 0.7091, 0.1373, 0.8739], ["O", 0.6631, 0.3333, 0.9629], ["O", 0.9861, 0.0257, 0.6767], ["O", 0.9015, 0.4615, 0.7888], ["Ti", 0.6752, 0.0035, 0.9434], ["O", 0.5185, 0.0041, 0.9618], ["Ti", 0.6761, 0.1926, 0.6995], ["Ti", 0.0198, 0.6518, 0.9301], ["O", 0.8312, 0.6532, 0.6777], ["O", 0.0779, 0.4426, 0.8477], ["O", 0.1621, 0.3233, 0.6753], ["O", 0.1755, 0.2009, 0.8442], ["Zr", 0.6625, 0.4774, 0.9341], ["N", 0.1472, 0.9963, 0.7306], ["O", 0.0862, 0.0994, 0.7912], ["Ti", 0.2857, 0.312, 0.9307], ["O", 0.1436, 0.8228, 0.9593], ["N", 0.3258, 0.0207, 0.7848], ["N", 0.5149, 0.9055, 0.7853], ["N", 0.1099, 0.2647, 0.9066], ["O", 0.8409, 0.5358, 0.905], ["Ti", 0.1635, 0.185, 0.7003], ["O", 0.3376, 0.6772, 0.675], ["O", 0.9422, 0.9422, 0.9013], ["N", 0.3651, 0.3294, 0.7882], ["Ti", 0.849, 0.7206, 0.8148], ["N", 0.7938, 0.1459, 0.6761], ["Ti", 0.3662, 0.7421, 0.714], ["O", 0.7779, 0.3204, 0.8447], ["Ti", 0.2921, 0.4402, 0.7601], ["O", 0.7156, 0.5009, 0.7278], ["O", 0.8618, 0.3567, 0.7257], ["O", 0.514, 0.5157, 0.6757], ["Ti", 0.2608, 0.57, 0.8701], ["O", 0.4953, 0.0259, 0.6767], ["Ti", 0.9272, 0.4736, 0.8688], ["Zr", 0.0454, 0.2608, 0.8185], ["O", 0.6026, 0.9932, 0.8408], ["O", 0.3078, 0.7491, 0.8584], ["Ti", 0.4907, 0.5059, 0.8811], ["O", 0.9903, 0.824, 0.7828], ["N", 0.0983, 0.3726, 0.7743], ["O", 0.8529, 0.2988, 0.8973], ["O", 0.3181, 0.0423, 0.8431], ["Ti", 0.0855, 0.5574, 0.7689], ["Ti", 0.7343, 0.3979, 0.8098], ["Ti", 0.1722, 0.8459, 0.7626], ["O", 0.3434, 0.8901, 0.7322], ["Ti", 0.0443, 0.1153, 0.8789], ["O", 0.0075, 0.501, 0.9627], ["Ti", 0.1014, 0.958, 0.9286], ["Ti", 0.3006, 0.0093, 0.7015], ["N", 0.8873, 0.6167, 0.8457], ["O", 0.1904, 0.853, 0.6757], ["N", 0.6964, 0.086, 0.7361], ["O", 0.3075, 0.1795, 0.9602], ["O", 0.1722, 0.3441, 0.963], ["N", 0.6544, 0.8299, 0.9593]]}, "structure_after_r2scan": {"lattice_angstrom": [[9.228, 5.328, 0.0], [-9.228, 5.328, 0.0], [0.0, 0.0, 43.003]], "sites_fractional": [["Si", 0.0005, 0.5031, 0.6374], ["Si", 0.1699, 0.8365, 0.6375], ["Si", 0.9983, 0.0057, 0.6382], ["Si", 0.1659, 0.3345, 0.6372], ["Si", 0.3347, 0.6694, 0.637], ["Si", 0.329, 0.1675, 0.6371], ["Si", 0.5025, 0.5027, 0.6381], ["Si", 0.6705, 0.8319, 0.6359], ["Si", 0.4992, 0.004, 0.6363], ["Si", 0.6692, 0.3361, 0.6365], ["Si", 0.8358, 0.6662, 0.6385], ["Si", 0.8281, 0.1651, 0.6362], ["C", 0.1681, 0.6689, 0.6228], ["C", 0.3332, 0.0024, 0.6221], ["C", 0.1648, 0.1685, 0.6221], ["C", 0.3343, 0.5019, 0.6235], ["C", 0.5027, 0.8363, 0.6234], ["C", 0.4996, 0.3343, 0.6237], ["C", 0.6692, 0.6658, 0.6223], ["C", 0.8329, 0.0007, 0.6218], ["C", 0.6645, 0.1684, 0.6213], ["C", 0.8347, 0.5022, 0.6224], ["C", 0.001, 0.8366, 0.6247], ["C", 0.9989, 0.3345, 0.6235], ["Si", 0.1668, 0.667, 0.5789], ["Si", 0.3333, 0.0006, 0.5785], ["Si", 0.166, 0.1666, 0.5786], ["Si", 0.3335, 0.5001, 0.5791], ["Si", 0.5006, 0.8341, 0.5789], ["Si", 0.4998, 0.3333, 0.5792], ["Si", 0.6674, 0.6661, 0.5787], ["Si", 0.8335, 0.0001, 0.5784], ["Si", 0.666, 0.1668, 0.5782], ["Si", 0.8335, 0.5005, 0.5787], ["Si", 0.9999, 0.8339, 0.5796], ["Si", 0.9997, 0.3334, 0.5791], ["C", 0.1667, 0.5, 0.5642], ["C", 0.3333, 0.8333, 0.5642], ["C", 0.1667, 1.0, 0.5642], ["C", 0.3333, 0.3333, 0.5642], ["C", 0.5, 0.6667, 0.5642], ["C", 0.5, 0.1667, 0.5642], ["C", 0.6667, 0.5, 0.5642], ["C", 0.8333, 0.8333, 0.5642], ["C", 0.6667, 1.0, 0.5642], ["C", 0.8333, 0.3333, 0.5642], ["C", 0.0, 0.6667, 0.5642], ["C", 0.0, 0.1667, 0.5642], ["Si", 0.1667, 0.5, 0.5202], ["Si", 0.3333, 0.8333, 0.5202], ["Si", 0.1667, 1.0, 0.5202], ["Si", 0.3333, 0.3333, 0.5202], ["Si", 0.5, 0.6667, 0.5202], ["Si", 0.5, 0.1667, 0.5202], ["Si", 0.6667, 0.5, 0.5202], ["Si", 0.8333, 0.8333, 0.5202], ["Si", 0.6667, 1.0, 0.5202], ["Si", 0.8333, 0.3333, 0.5202], ["Si", 0.0, 0.6667, 0.5202], ["Si", 0.0, 0.1667, 0.5202], ["C", 0.1667, 0.6667, 0.5055], ["C", 0.3333, 0.0, 0.5055], ["C", 0.1667, 0.1667, 0.5055], ["C", 0.3333, 0.5, 0.5055], ["C", 0.5, 0.8333, 0.5055], ["C", 0.5, 0.3333, 0.5055], ["C", 0.6667, 0.6667, 0.5055], ["C", 0.8333, 0.0, 0.5055], ["C", 0.6667, 0.1667, 0.5055], ["C", 0.8333, 0.5, 0.5055], ["C", 0.0, 0.8333, 0.5055], ["C", 0.0, 0.3333, 0.5055], ["Si", 0.1667, 0.6667, 0.4616], ["Si", 0.3333, 0.0, 0.4616], ["Si", 0.1667, 0.1667, 0.4616], ["Si", 0.3333, 0.5, 0.4616], ["Si", 0.5, 0.8333, 0.4616], ["Si", 0.5, 0.3333, 0.4616], ["Si", 0.6667, 0.6667, 0.4616], ["Si", 0.8333, 0.0, 0.4616], ["Si", 0.6667, 0.1667, 0.4616], ["Si", 0.8333, 0.5, 0.4616], ["Si", 0.0, 0.8333, 0.4616], ["Si", 0.0, 0.3333, 0.4616], ["C", 1.0, 0.5, 0.4471], ["C", 0.1667, 0.8333, 0.4471], ["C", 0.0, 0.0, 0.4471], ["C", 0.1667, 0.3333, 0.4471], ["C", 0.3333, 0.6667, 0.4471], ["C", 0.3333, 0.1667, 0.4471], ["C", 0.5, 0.5, 0.4471], ["C", 0.6667, 0.8333, 0.4471], ["C", 0.5, 1.0, 0.4471], ["C", 0.6667, 0.3333, 0.4471], ["C", 0.8333, 0.6667, 0.4471], ["C", 0.8333, 0.1667, 0.4471], ["Si", 1.0, 0.5, 0.4031], ["Si", 0.1667, 0.8333, 0.4031], ["Si", 0.0, 0.0, 0.4031], ["Si", 0.1667, 0.3333, 0.4031], ["Si", 0.3333, 0.6667, 0.4031], ["Si", 0.3333, 0.1667, 0.4031], ["Si", 0.5, 0.5, 0.4031], ["Si", 0.6667, 0.8333, 0.4031], ["Si", 0.5, 1.0, 0.4031], ["Si", 0.6667, 0.3333, 0.4031], ["Si", 0.8333, 0.6667, 0.4031], ["Si", 0.8333, 0.1667, 0.4031], ["C", 0.1667, 0.6667, 0.3884], ["C", 0.3333, 0.0, 0.3884], ["C", 0.1667, 0.1667, 0.3884], ["C", 0.3333, 0.5, 0.3884], ["C", 0.5, 0.8333, 0.3884], ["C", 0.5, 0.3333, 0.3884], ["C", 0.6667, 0.6667, 0.3884], ["C", 0.8333, 0.0, 0.3884], ["C", 0.6667, 0.1667, 0.3884], ["C", 0.8333, 0.5, 0.3884], ["C", 0.0, 0.8333, 0.3884], ["C", 0.0, 0.3333, 0.3884], ["H", 0.1667, 0.6667, 0.3635], ["H", 0.3333, 0.0, 0.3635], ["H", 0.1667, 0.1667, 0.3635], ["H", 0.3333, 0.5, 0.3635], ["H", 0.5, 0.8333, 0.3635], ["H", 0.5, 0.3333, 0.3635], ["H", 0.6667, 0.6667, 0.3635], ["H", 0.8333, 0.0, 0.3635], ["H", 0.6667, 0.1667, 0.3635], ["H", 0.8333, 0.5, 0.3635], ["H", 0.0, 0.8333, 0.3635], ["H", 0.0, 0.3333, 0.3635], ["Si", 0.9998, 0.4976, 0.0013], ["Si", 0.1636, 0.8304, 0.9991], ["Si", 0.9991, 0.996, 0.9998], ["Si", 0.1682, 0.3333, 0.0016], ["Si", 0.3341, 0.6658, 0.0011], ["Si", 0.328, 0.1664, 0.9983], ["Si", 0.4989, 0.4976, 0.0006], ["Si", 0.6645, 0.83, 0.9994], ["Si", 0.5009, 0.9988, 0.9997], ["Si", 0.665, 0.3288, 0.0005], ["Si", 0.8342, 0.6625, 0.9997], ["Si", 0.8347, 0.1651, 1.0], ["C", 0.1666, 0.6663, 0.0143], ["C", 0.3317, 0.9995, 0.0123], ["C", 0.1642, 0.1647, 0.0148], ["C", 0.3337, 0.4992, 0.0155], ["C", 0.4993, 0.8324, 0.0152], ["C", 0.4972, 0.3294, 0.0141], ["C", 0.6678, 0.6647, 0.0141], ["C", 0.8328, 0.9969, 0.0141], ["C", 0.667, 0.1647, 0.0148], ["C", 0.8327, 0.4966, 0.0149], ["C", 0.9988, 0.8299, 0.0145], ["C", 0.0008, 0.3322, 0.015], ["Si", 0.1668, 0.6671, 0.0585], ["Si", 0.3329, 0.0001, 0.0576], ["Si", 0.1662, 0.1662, 0.0585], ["Si", 0.3336, 0.4999, 0.0589], ["Si", 0.5001, 0.8334, 0.0586], ["Si", 0.4989, 0.3322, 0.0582], ["Si", 0.6671, 0.6666, 0.0582], ["Si", 0.833, 0.9991, 0.0582], ["Si", 0.6668, 0.1662, 0.0585], ["Si", 0.8331, 0.4994, 0.0586], ["Si", 0.9995, 0.8325, 0.0584], ["Si", 0.9998, 0.3328, 0.0588], ["C", 0.1667, 0.5, 0.0731], ["C", 0.3333, 0.8333, 0.0731], ["C", 0.1667, 1.0, 0.0731], ["C", 0.3333, 0.3333, 0.0731], ["C", 0.5, 0.6667, 0.0731], ["C", 0.5, 0.1667, 0.0731], ["C", 0.6667, 0.5, 0.0731], ["C", 0.8333, 0.8333, 0.0731], ["C", 0.6667, 1.0, 0.0731], ["C", 0.8333, 0.3333, 0.0731], ["C", 0.0, 0.6667, 0.0731], ["C", 0.0, 0.1667, 0.0731], ["Si", 0.1667, 0.5, 0.1171], ["Si", 0.3333, 0.8333, 0.1171], ["Si", 0.1667, 1.0, 0.1171], ["Si", 0.3333, 0.3333, 0.1171], ["Si", 0.5, 0.6667, 0.1171], ["Si", 0.5, 0.1667, 0.1171], ["Si", 0.6667, 0.5, 0.1171], ["Si", 0.8333, 0.8333, 0.1171], ["Si", 0.6667, 1.0, 0.1171], ["Si", 0.8333, 0.3333, 0.1171], ["Si", 0.0, 0.6667, 0.1171], ["Si", 0.0, 0.1667, 0.1171], ["C", 0.1667, 0.6667, 0.1318], ["C", 0.3333, 0.0, 0.1318], ["C", 0.1667, 0.1667, 0.1318], ["C", 0.3333, 0.5, 0.1318], ["C", 0.5, 0.8333, 0.1318], ["C", 0.5, 0.3333, 0.1318], ["C", 0.6667, 0.6667, 0.1318], ["C", 0.8333, 0.0, 0.1318], ["C", 0.6667, 0.1667, 0.1318], ["C", 0.8333, 0.5, 0.1318], ["C", 0.0, 0.8333, 0.1318], ["C", 0.0, 0.3333, 0.1318], ["Si", 0.1667, 0.6667, 0.1757], ["Si", 0.3333, 0.0, 0.1757], ["Si", 0.1667, 0.1667, 0.1757], ["Si", 0.3333, 0.5, 0.1757], ["Si", 0.5, 0.8333, 0.1757], ["Si", 0.5, 0.3333, 0.1757], ["Si", 0.6667, 0.6667, 0.1757], ["Si", 0.8333, 0.0, 0.1757], ["Si", 0.6667, 0.1667, 0.1757], ["Si", 0.8333, 0.5, 0.1757], ["Si", 0.0, 0.8333, 0.1757], ["Si", 0.0, 0.3333, 0.1757], ["C", 1.0, 0.5, 0.1902], ["C", 0.1667, 0.8333, 0.1902], ["C", 0.0, 0.0, 0.1902], ["C", 0.1667, 0.3333, 0.1902], ["C", 0.3333, 0.6667, 0.1902], ["C", 0.3333, 0.1667, 0.1902], ["C", 0.5, 0.5, 0.1902], ["C", 0.6667, 0.8333, 0.1902], ["C", 0.5, 1.0, 0.1902], ["C", 0.6667, 0.3333, 0.1902], ["C", 0.8333, 0.6667, 0.1902], ["C", 0.8333, 0.1667, 0.1902], ["Si", 1.0, 0.5, 0.2342], ["Si", 0.1667, 0.8333, 0.2342], ["Si", 0.0, 0.0, 0.2342], ["Si", 0.1667, 0.3333, 0.2342], ["Si", 0.3333, 0.6667, 0.2342], ["Si", 0.3333, 0.1667, 0.2342], ["Si", 0.5, 0.5, 0.2342], ["Si", 0.6667, 0.8333, 0.2342], ["Si", 0.5, 1.0, 0.2342], ["Si", 0.6667, 0.3333, 0.2342], ["Si", 0.8333, 0.6667, 0.2342], ["Si", 0.8333, 0.1667, 0.2342], ["C", 0.1667, 0.6667, 0.2489], ["C", 0.3333, 0.0, 0.2489], ["C", 0.1667, 0.1667, 0.2489], ["C", 0.3333, 0.5, 0.2489], ["C", 0.5, 0.8333, 0.2489], ["C", 0.5, 0.3333, 0.2489], ["C", 0.6667, 0.6667, 0.2489], ["C", 0.8333, 0.0, 0.2489], ["C", 0.6667, 0.1667, 0.2489], ["C", 0.8333, 0.5, 0.2489], ["C", 0.0, 0.8333, 0.2489], ["C", 0.0, 0.3333, 0.2489], ["H", 0.1667, 0.6667, 0.2737], ["H", 0.3333, 0.0, 0.2737], ["H", 0.1667, 0.1667, 0.2737], ["H", 0.3333, 0.5, 0.2737], ["H", 0.5, 0.8333, 0.2737], ["H", 0.5, 0.3333, 0.2737], ["H", 0.6667, 0.6667, 0.2737], ["H", 0.8333, 0.0, 0.2737], ["H", 0.6667, 0.1667, 0.2737], ["H", 0.8333, 0.5, 0.2737], ["H", 0.0, 0.8333, 0.2737], ["H", 0.0, 0.3333, 0.2737], ["O", 0.6694, 0.9865, 0.9011], ["Zr", 0.6683, 0.6477, 0.7064], ["O", 0.836, 0.6451, 0.9613], ["N", 0.2058, 0.725, 0.7904], ["O", 0.4907, 0.1697, 0.7252], ["O", 0.4347, 0.6079, 0.7894], ["O", 0.3413, 0.661, 0.963], ["Ti", 0.7417, 0.9997, 0.8181], ["Ti", 0.573, 0.7728, 0.7712], ["O", 0.682, 0.3344, 0.6747], ["Ti", 0.8768, 0.734, 0.8835], ["Zr", 0.372, 0.8898, 0.8218], ["Ti", 0.4149, 0.188, 0.8747], ["O", 0.0095, 0.9867, 0.9621], ["O", 0.2357, 0.1087, 0.902], ["N", 0.6773, 0.6389, 0.8983], ["O", 0.8274, 0.8425, 0.7325], ["O", 0.6892, 0.8227, 0.6739], ["O", 0.2736, 0.5881, 0.7384], ["O", 0.0025, 0.5178, 0.675], ["O", 0.3023, 0.3137, 0.7307], ["Ti", 0.2783, 0.1454, 0.808], ["O", 0.6953, 0.5563, 0.804], ["Ti", 0.9035, 0.2379, 0.7518], ["N", 0.0671, 0.797, 0.9046], ["O", 0.4694, 0.3463, 0.9088], ["N", 0.0615, 0.6761, 0.7356], ["Zr", 0.0007, 0.331, 0.9338], ["Ti", 0.5268, 0.0749, 0.7627], ["O", 0.8526, 0.1603, 0.7926], ["Ti", 0.918, 0.5495, 0.709], ["N", 0.8848, 0.1036, 0.8501], ["O", 0.9849, 0.1334, 0.7322], ["N", 0.8402, 0.164, 0.9599], ["N", 0.4102, 0.5512, 0.8473], ["O", 0.5618, 0.8, 0.7252], ["N", 0.4966, 0.5, 0.9601], ["Ti", 0.4829, 0.6505, 0.9411], ["Zr", 0.5312, 0.3573, 0.748], ["Ti", 0.4928, 0.4805, 0.8174], ["Ti", 0.0044, 0.971, 0.7551], ["N", 0.3025, 0.1546, 0.6771], ["N", 0.363, 0.5324, 0.9067], ["O", 0.5315, 0.5527, 0.743], ["N", 0.6202, 0.2658, 0.7803], ["N", 0.4965, 0.353, 0.8475], ["O", 0.097, 0.5456, 0.9038], ["O", 0.7379, 0.8441, 0.7962], ["Zr", 0.7969, 0.9916, 0.7051], ["O", 0.8776, 0.8323, 0.8463], ["O", 0.5577, 0.1607, 0.8866], ["Ti", 0.71, 0.1325, 0.8747], ["O", 0.662, 0.3328, 0.9626], ["O", 0.9905, 0.0283, 0.6763], ["O", 0.9146, 0.4847, 0.7906], ["Ti", 0.6728, 0.0011, 0.9431], ["O", 0.5179, 0.0024, 0.9618], ["Ti", 0.6585, 0.1736, 0.6963], ["Ti", 0.0349, 0.65, 0.9302], ["O", 0.8365, 0.6556, 0.6773], ["O", 0.0861, 0.4371, 0.8483], ["O", 0.1661, 0.3254, 0.6754], ["O", 0.1732, 0.1924, 0.8441], ["Zr", 0.6726, 0.4839, 0.9345], ["N", 0.1542, 0.9985, 0.7299], ["O", 0.0983, 0.1048, 0.79], ["Ti", 0.2877, 0.3043, 0.9309], ["O", 0.1482, 0.8218, 0.9603], ["N", 0.3393, 0.0255, 0.785], ["N", 0.5355, 0.9166, 0.7853], ["N", 0.1144, 0.2571, 0.9068], ["O", 0.855, 0.5334, 0.9068], ["Ti", 0.1719, 0.1911, 0.7003], ["O", 0.3433, 0.6807, 0.675], ["O", 0.9496, 0.9385, 0.9022], ["N", 0.3773, 0.3345, 0.7882], ["Ti", 0.8792, 0.718, 0.8166], ["N", 0.7953, 0.1443, 0.6753], ["Ti", 0.3727, 0.7436, 0.7141], ["O", 0.785, 0.3186, 0.8445], ["Ti", 0.3043, 0.4456, 0.7606], ["O", 0.7267, 0.4997, 0.7268], ["O", 0.9248, 0.3978, 0.7321], ["O", 0.519, 0.5167, 0.6759], ["Ti", 0.2694, 0.5715, 0.8697], ["O", 0.4935, 0.0187, 0.6754], ["Ti", 0.9354, 0.4666, 0.8696], ["Zr", 0.0513, 0.261, 0.8191], ["O", 0.5962, 0.0072, 0.8405], ["O", 0.3121, 0.7497, 0.8579], ["Ti", 0.4974, 0.5062, 0.8814], ["O", 0.0063, 0.8289, 0.7826], ["N", 0.112, 0.378, 0.7756], ["O", 0.8607, 0.2898, 0.8975], ["O", 0.3237, 0.0438, 0.8434], ["Ti", 0.0865, 0.5545, 0.7662], ["Ti", 0.745, 0.4001, 0.8102], ["Ti", 0.1827, 0.8445, 0.7627], ["O", 0.3544, 0.895, 0.7321], ["Ti", 0.0423, 0.1058, 0.8787], ["O", 0.0068, 0.4962, 0.9628], ["Ti", 0.1116, 0.9598, 0.9305], ["Ti", 0.2979, 0.0041, 0.7013], ["N", 0.9111, 0.6127, 0.8478], ["O", 0.1908, 0.8493, 0.6755], ["N", 0.7128, 0.1051, 0.7341], ["O", 0.3039, 0.1701, 0.96], ["O", 0.1729, 0.3402, 0.9629], ["N", 0.6495, 0.8269, 0.9591]]}, "definitions": "The barrier for holes is the channel's valence edge less the insulator's, and that for electrons is the insulator's conduction edge less the channel's. By our own rule, the glass's valence edge passes over one filled level for every 20 anions, which in oxides usually puts it 0.2 to 0.7 eV under the highest, and with nitrogen can put it further. Its conduction edge passes over up to as many empty levels that are spread over fewer than ten atoms.", "run_times": ["r²SCAN and HSE06 on the channel's crystal (8 atoms): 8 s on 16 vCPUs (Intel Xeon).", "melt, quench and vibrations of the glass with PET-MAD, 6 runs (107 atoms): 1,417 to 2,162 s each on 4 vCPUs (AMD EPYC).", "r²SCAN relaxation of the glass in the DFT code, 6 runs (107 atoms): 285 to 845 s each on 16 vCPUs (Intel Xeon).", "levels of the glass in the DFT code, once with HSE06 and twice with dielectric-dependent PBE0, 6 runs (107 atoms): 449 to 634 s each on 16 vCPUs (Intel Xeon).", "melt and quench of the insulator on the channel with PET-MAD, 10 runs (277 atoms): 744 to 2,026 s each on 16 vCPUs (AMD EPYC).", "r²SCAN relaxation of the stack in the DFT code, 10 runs (373 atoms): 238 to 702 s each on 16 vCPUs (Intel Xeon)."]}